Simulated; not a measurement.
{"formula": "LaRu2RhGa4", "space_group": "R-3m", "property": "optical response and colour of a metal", "method": {"name": "r²SCAN", "program": "dft", "known_error": "In our tests on 21 metals, its reflectance near 633 nm missed the measured one by 4 percentage points in the median, but by 19 to 28 in copper, TiN and AuAl₂, and in an earlier test by 38 in VN."}, "notes": ["The spectrum is that of independent particles, without local fields or spin–orbit coupling. The free electrons' damping isn't calculated, but taken as 0.1 eV. The transitions between bands are smeared by 0.1 eV, and their lifetimes, which would smooth peaks and dips, are left out.", "A reflectance is a flat surface's at normal incidence, and the colour is that of its mirror reflection in daylight. They and ε are means over polarisations. The film is free-standing and has that mean ε, and the sunlight is AM1.5G. The sphere is far smaller than the wavelength, and a value for a range is a mean over photon energy.", "r²SCAN misplaces the f levels of La, so the transitions from or to them are unreliable.", "The lowest plasmon is taken as the first energy at which ε₁ rises through zero with an ε₂ under 2, or under 5 if that zero is sharp. The strongest peak of energy loss can lie far higher. Over 8 eV ε₁ often grazes zero, so the plasmon can be many eV wide, and another zero could have counted. Its energy hasn't been tested against measurement."], "values": {"unscreened_plasma_energy_of_free_electrons_eV": 3.92, "least_unscreened_plasma_energy_over_polarisations_eV": 2.17, "polarisation_of_plasmon_and_onset": "across c", "lowest_plasmon_eV": 16.03, "interband_onset_eV": null, "reflectance_percent": {"450 nm": 47, "550 nm": 47, "633 nm": 49, "650 nm": 49}, "permittivity_at_633_nm": {"ε1": 1.0, "ε2": 16}, "interband_ε2": {"0.5 eV": 49, "0.75 eV": 34, "1 eV": 27, "1.25 eV": 25, "1.5 eV": 20, "2 eV": 15, "3 eV": 13, "5 eV": 6.9}, "colour_CIELAB": {"L*": 74, "a*": 1, "b*": 0, "C*": 1}, "sunlight_absorbed_by_an_opaque_piece_percent": 45, "daylight_through_a_10_nm_film_percent": 30, "width_of_hyperbolic_range_eV": 0.0, "absorption_of_a_small_sphere_in_water_um2_per_um3": {"400 to 700 nm": 16, "700 to 1350 nm": 6.3}, "mean_interband_ε2_from_800_to_2500_nm": 30}, "structure": {"cell": {"a": 4.232, "c": 26.767}, "sites": [["La", "3a", 0, 0, 0], ["Ru", "6c", 0, 0, 0.2318], ["Rh", "3b", 0, 0, 0.5], ["Ga", "6c", 0, 0, 0.1322], ["Ga", "6c", 0, 0, 0.4065]], "relaxed_in": "r²SCAN", "starting_structure": "a calculated one from the Alexandria database"}, "ground_state": {"method": "r²SCAN", "program": "dft", "energy_above_hull_meV_per_atom": 88, "magnetic_order": "none"}, "notes_on_the_results": {"notes": ["The free electrons' plasma energy is 3.92 eV (4.6 across c and 2.2 along c). The plasmon is given for light polarised across c, where the crystal conducts best. That polarisation's ε₁ first rises through zero at 2.18 eV, but with an ε₂ of 15 that is too damped to count as a plasmon. The lowest zero that is sharp, or has little loss, is the plasmon at 16.03 eV.", "Up to 8 eV, the mean ε₂ of the transitions between bands has a local peak of 9.6 at 7.2 eV. For light polarised across c, the ε₂ of the transitions between bands is already over 1 at 0.3 eV, the lowest energy that is looked at, so no onset is given. A clear window, in which it stays under 1 just above the plasmon, is looked for only where the plasmon lies under 5 eV.", "At 633 nm, by axis, ε is −0.20 + 17i across c and 3.5 + 13i along c. Depending on the polarisation, it reflects 51% across c and 43% along c, a contrast of 8 points.", "Between 0.5 and 5 eV, a small sphere of it in water absorbs with its most prominent peak at 4.12 eV, where its cross-section for each volume is 52 μm² per μm³ and ε is −0.39 + 6.2i for the polarisation that absorbs most. The sphere's plasmon needs ε₁ near −3.5 and a small ε₂.", "From 2.79 eV to 4.20 eV, ε₁ is negative for one polarisation and positive for another, and that is the widest of several such stretches. But to count as hyperbolic it has to be larger in size than ε₂ in both, and no such range is 0.05 eV wide. Within that stretch it comes nearest at 3.75 eV, where ε is −1.7 + 6.6i across c and 2.1 + 8.7i along c."]}, "run_times": {"this_property": ["r²SCAN single point with independent-particle optics (8 atoms, 400 k-points, 127 bands, k·p interpolation between the k-points): 69 s on 4 vCPUs (AMD EPYC)."]}}